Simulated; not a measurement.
{"formula": "BaCo2Al9", "space_group": "P6/mmm", "property": "optical response and colour of a metal", "method": {"name": "r²SCAN", "program": "dft", "known_error": "In our tests on 21 metals, its reflectance near 633 nm missed the measured one by 4 percentage points in the median, but by 19 to 28 in copper, TiN and AuAl₂, and in an earlier test by 38 in VN."}, "notes": ["The spectrum is that of independent particles, without local fields or spin–orbit coupling. The free electrons' damping isn't calculated, but taken as 0.1 eV. The transitions between bands are smeared by 0.1 eV, and their lifetimes, which would smooth peaks and dips, are left out.", "A reflectance is a flat surface's at normal incidence, and the colour is that of its mirror reflection in daylight. They and ε are means over polarisations. The film is free-standing and has that mean ε, and the sunlight is AM1.5G. The sphere is far smaller than the wavelength, and a value for a range is a mean over photon energy. The dip is the lowest clear local minimum from 390 to 750 nm, and its place is only rough.", "The lowest plasmon is taken as the first energy at which ε₁ rises through zero with an ε₂ under 2, or under 5 if that zero is sharp. The strongest peak of energy loss can lie far higher. Over 8 eV ε₁ often grazes zero, so the plasmon can be many eV wide, and another zero could have counted. Its energy hasn't been tested against measurement."], "structure": {"cell": {"a": 7.882, "c": 3.949}, "sites": [["Ba", "1a", 0, 0, 0], ["Co", "2c", "1/3", "2/3", 0], ["Al", "3f", 0.5, 0, 0], ["Al", "6m", 0.2168, 0.4336, 0.5]], "relaxed_in": "r²SCAN", "starting_structure": "a calculated one, made by putting other elements into a structure from the Materials Project or the Crystallography Open Database and relaxing it with the learned potential PET-OMat"}, "values": {"unscreened_plasma_energy_of_free_electrons_eV": 3.14, "least_unscreened_plasma_energy_over_polarisations_eV": 2.71, "polarisation_of_plasmon_and_onset": "along c", "lowest_plasmon_eV": 13.55, "interband_onset_eV": null, "reflectance_percent": {"450 nm": 54, "550 nm": 59, "633 nm": 60, "650 nm": 60}, "permittivity_at_633_nm": {"ε1": 2.9, "ε2": 33}, "dip_in_reflectance": {"wavelength_nm": 420, "reflectance_percent": 51}, "interband_ε2": {"0.5 eV": 8.6, "0.75 eV": 7.6, "1 eV": 14, "1.25 eV": 22, "1.5 eV": 30, "2 eV": 31, "3 eV": 20, "5 eV": 7.3}, "colour_CIELAB": {"L*": 81, "a*": -1, "b*": 4, "C*": 4}, "sunlight_absorbed_by_an_opaque_piece_percent": 45, "daylight_through_a_10_nm_film_percent": 16, "width_of_hyperbolic_range_eV": 0.06, "absorption_of_a_small_sphere_in_water_um2_per_um3": {"400 to 700 nm": 10, "700 to 1350 nm": 2.4}, "mean_interband_ε2_from_800_to_2500_nm": 16}, "ground_state": {"method": "r²SCAN", "program": "dft", "energy_above_hull_meV_per_atom": 0, "magnetic_order": "none"}, "notes_on_the_results": {"notes": ["The free electrons' plasma energy is 3.14 eV (2.7 across c and 3.9 along c). The plasmon is given for light polarised along c, where the crystal conducts best. That polarisation's ε₁ first rises through zero at 0.76 eV, but with an ε₂ of 7.3 that is too damped to count as a plasmon. The lowest zero that is sharp, or has little loss, is the plasmon at 13.55 eV.", "Up to 8 eV, the mean ε₂ of the transitions between bands has a local peak of 40 at 1.8 eV. For light polarised along c, the ε₂ of the transitions between bands is already over 1 at 0.3 eV, the lowest energy that is looked at, so no onset is given. A clear window, in which it stays under 1 just above the plasmon, is looked for only where the plasmon lies under 5 eV.", "At 633 nm, by axis, ε is −2.2 + 39i across c and 13 + 22i along c. Depending on the polarisation, it reflects 65% across c and 50% along c, a contrast of 14 points by the unrounded values.", "The absorption of a small sphere of it in water has no strong, clear peak between 0.5 and 5 eV, but rises to 67 μm² per μm³ by 5 eV. The sphere's plasmon needs ε₁ near −3.5 and a small ε₂.", "From 0.60 eV to 0.66 eV the crystal is hyperbolic: ε₁ is negative for one polarisation and positive for another, and in both larger in size than ε₂. The loss matters least at 0.64 eV, where ε is 17 + 13i across c and −11 + 8.9i along c. Its lower end is set by the positive ε₁, and just beyond it ε is 14 + 15i across c. Its upper end is set by the negative ε₁, and just beyond it ε is −8.1 + 8.4i along c."]}, "run_times": {"this_property": ["r²SCAN single point with independent-particle optics (12 atoms, 396 k-points, 78 empty bands): 24 min on 4 vCPUs (AMD EPYC)."]}}